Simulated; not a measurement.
{"formula": "Ag2GeS3", "space_group": "Cmc2_1", "property": "Pockels effect", "method": {"name": "r²SCAN perturbation theory for χ⁽²⁾, the Raman tensors, the Born charges and the vibrations at Γ, in a clamped cell at 0 K and at low optical frequency", "program": "The DFT code, with our own scripts for combining those by Veithen, Gonze and Ghosez's formula", "known_error": "In our tests on three crystals whose gaps in r²SCAN are under 1.5 eV, CdSe's r was 0.9 times the measured one, GaAs's 1.4 times, and CuCl's had the wrong sign."}, "notes": ["r is in Voigt's notation, with x, y and z along a, b and c. Symmetry gives the entries that aren't listed, and all change sign in the inverted crystal.", "Each largest value is over all polarisations of the light and directions of the field. The field's sense, which isn't given, is the one that makes r positive, and its parts' signs follow that.", "A field E changes the refractive index n by −n³rE/2.", "The remaining notes are on the crystal's structure and ground state.", "r²SCAN puts Cu's and Ag's filled d levels too high, so such a compound's gap is typically 0.6 to 1.1 eV too narrow, and can close."], "caution": "Some of these results are doubtful; see the notes after them.", "values": {"largest_r_pm_per_V": 4.89, "largest_n3r_pm_per_V": 97.5, "largest_n3r_over_the_permittivity_along_the_field_pm_per_V": 9.81, "of_the_largest_r": {"light_polarised": "at θ = 41° from z and φ = 0° from x", "field": "at θ = 80° from z and φ = 180° from x", "electrons_part_pm_per_V": 2.18, "ions_part_pm_per_V": 2.71, "clamped_permittivity_along_the_field": 9.81, "vibrations_that_give_most": [{"frequency_cm-1": 97, "part_pm_per_V": 1.12, "kinetic_energy": "55% on Ag, 24% on S and 21% on Ge"}, {"frequency_cm-1": 223, "part_pm_per_V": 0.51, "kinetic_energy": "89% on S"}, {"frequency_cm-1": 57, "part_pm_per_V": 0.37, "kinetic_energy": "82% on Ag and 11% on Ge"}]}, "of_the_largest_n3r": {"light_polarised": "at θ = 29° from z and φ = 0° from x", "field": "at θ = 60° from z and φ = 180° from x", "refractive_index": 2.726, "r_pm_per_V": 4.81, "electrons_part_pm_per_V": 2.03, "ions_part_pm_per_V": 2.79, "vibrations_that_give_most": [{"frequency_cm-1": 208, "part_pm_per_V": 1.35, "kinetic_energy": "76% on S, 13% on Ge and 11% on Ag"}, {"frequency_cm-1": 97, "part_pm_per_V": 0.85, "kinetic_energy": "55% on Ag, 24% on S and 21% on Ge"}]}, "r_pm_per_V": {"r51": 4.87, "r33": -4.47, "r13": 4.09, "r23": 3.65, "r42": 3.02}, "electrons_parts_pm_per_V": {"r51": 2.25, "r33": -1.75, "r13": 2.51, "r23": 2.31, "r42": 2.14}, "ions_parts_pm_per_V": {"r51": 2.62, "r33": -2.73, "r13": 1.58, "r23": 1.34, "r42": 0.88}, "refractive_indices_for_light_polarised": {"along a": 2.616, "along b": 2.663, "along c": 2.764}}, "structure": {"cell": {"a": 11.823, "b": 7.039, "c": 6.45}, "sites": [["Ag", "8b", 0.1553, 0.1472, 0], ["Ge", "4a", 0, 0.3411, 0.4718], ["S", "4a", 0, 0.3587, 0.8354], ["S", "8b", 0.1563, 0.196, 0.389]], "relaxed_in": "r²SCAN", "starting_structure": "a calculated one from the Materials Project"}, "ground_state": {"method": "r²SCAN", "program": "dft", "energy_above_hull_meV_per_atom": 0, "magnetic_order": "none"}, "notes_on_the_results": {"notes": ["The electrons' response keeps r²SCAN's own gap, which is about 0.9 eV on its k-mesh, though a mesh can miss the band edges. The cell is clamped, as above its acoustic resonances, so the part that a piezoelectric strain adds is left out.", "The ratio of n³r to the clamped permittivity along the field is largest for about the same light and field as r.", "The k-points, the basis and the real-space grids leave an error of up to about 20% of the largest entry of χ⁽²⁾ or of the Raman tensors. That is the program's own bound, whose part from the k-points was 2 to 25 times the true error in our tests."]}, "run_times": {"this_property": ["r²SCAN DFPT Raman tensors and χ⁽²⁾ with their ground state, 2 runs (12 atoms, 10×10×10 k-mesh for the field's response in a reduced basis): 88 min (5×5×5 k-mesh) and 1.7 h (4×4×4 k-mesh) on 16 vCPUs (AMD EPYC).", "r²SCAN DFPT Γ-point phonons, permittivity and Born charges with their ground state (12 atoms, 96 k-points, 1,024-point k-mesh for the field's response in a reduced basis): 16 min on 16 vCPUs (Intel Xeon).", "Together these used 56 vCPU-hours."]}}